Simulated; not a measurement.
{"formula": "Li3TaO4", "space_group": "Pmn2_1", "property": "spontaneous polarisation and its reversal", "method": {"name": "r²SCAN, by the Berry phase along a path from a relaxed non-polar structure, at 0 K", "program": "The DFT code, with our own scripts for that structure, the path, the branch and the barrier", "known_error": "In our tests on 22 ferroelectric phases, the polarisation at 0 K was typically 28% from the one measured at finite temperature and usually too high, by half or more in all five with barriers under 5 meV per atom. At worst it was 6.6 times the measured one in SrBi₂Ta₂O₉ and 3.5 times in Sn₂P₂S₆, or 1.9 and 2.3 times other published values, which we took up only after seeing those misses. No measurement tests the barrier or the field."}, "notes": ["The polarisation is the change from the reference, a non-polar structure halfway to the reversed crystal, on the one branch that the Berry phase follows over 7 points of a path from there to the crystal, which are interpolated and not relaxed. It is the charge that this route carries, and one that moves other atoms, or turns whole molecules, can give another size or the opposite sign.", "The reference was relaxed with its symmetry held, and is given with its own axes, origin and order of sites.", "The shifts of the crystal's sites run from the reference to the crystal, and are measured from the mean of the O atoms.", "The ideal field comes from the path's steepest slope of the energy against the polarisation, with the whole crystal turning over at once. Real crystals switch at far lower fields, by moving the walls between domains, if they don't break down first.", "Of five far references that were found, DFT was given only the two that a learned potential, PET-OMat, chose after relaxing each itself. No value here is the potential's.", "References were sought only in the crystal's primitive cell. An antipolar order that needs a larger cell wasn't tried, and could lie far lower, even below the crystal.", "The values leave out spin–orbit coupling.", "The remaining notes are on the crystal's structure and ground state.", "In a wide-gap oxide of Ti, V, Nb, Ta, Mo or W, the gap in r²SCAN is typically 0 to 15% below the measured edge of absorption, by our tests."], "caution": "Some of these results are doubtful; see the notes after them.", "values": {"spontaneous_polarisation_μC_per_cm2": 79.0, "switching_barrier_upper_bound_meV_per_atom": 27.9, "polar_well_depth_upper_bound_meV_per_atom": -25.6, "ideal_switching_field_upper_bound_MV_per_cm": 9.8, "its_components_along_the_axes_μC_per_cm2": {"c": 79.0}, "quanta_between_branches_μC_per_cm2": {"c": 43.9}, "shifts_along_the_polarisation_Å": {"Li1": 0.52, "Li2": 0.51, "Ta": 0.54, "O1": 0.02, "O2": -0.05, "O3": 0.01}, "reference_band_gap_eV": 4.45, "reference_energy_above_the_crystal_meV_per_atom": -25.6, "reference_structure": {"space_group": "Pmmn", "origin_choice": 2, "cell": {"a": 4.06, "b": 6.935, "c": 5.946}, "sites": [["Li", "2a", 0.25, 0.25, 0.1968], ["Li", "4e", 0.25, 0.5167, 0.6564], ["Ta", "2b", 0.25, 0.75, 0.1621], ["O", "2a", 0.25, 0.25, 0.8385], ["O", "2b", 0.25, 0.75, 0.8463], ["O", "4e", 0.25, 0.5189, 0.324]]}}, "structure": {"cell": {"a": 6.51, "b": 5.605, "c": 4.895}, "sites": [["Li", "2a", 0, 0.187, 0], ["Li", "4b", 0.2456, 0.3397, 0.4984], ["Ta", "2a", 0, 0.8366, 0.5053], ["O", "2a", 0, 0.1542, 0.3977], ["O", "2a", 0, 0.8344, 0.8848], ["O", "4b", 0.2355, 0.6758, 0.3968]], "relaxed_in": "r²SCAN", "starting_structure": "a calculated one from the Alexandria database"}, "ground_state": {"method": "r²SCAN", "program": "dft", "energy_above_hull_meV_per_atom": 42, "magnetic_order": "none"}, "notes_on_the_results": {"notes": ["Barrier to reversal: at most 27.9 meV per atom, which is the rise out of the reference, since that lies lower. The crystal needs only 2.4 meV per atom, or less, to fall into it, over a hump at 24% of the way. The points between the two are interpolated and not relaxed, and another route could be easier.", "The path has a gap at every point that was calculated.", "The search went on to far references, which take a large shear, or a shift of over 1.2 Å for some atom or 0.56 Å as a root mean square. Their paths' values are printed only for comparison, since a real crystal may well not switch by so long a route.", "A far one, in space group Pmna, lies 147 meV per atom above the crystal. Its unrelaxed path's barrier is 290 meV per atom, and it carries 52.8 μC/cm².", "The reference lies below the crystal, so the crystal is at best metastable.", "The remaining notes are on the crystal's structure and ground state.", "The crystal lies 42 meV per atom above another structure of this formula, a measured one (COD 2202041) in space group C2/c."]}, "run_times": {"this_property": ["r²SCAN relaxation, 4 runs (16 atoms): from 7 s (60 k-points, 2 steps) to 18 s (48 k-points, 9 steps) on 4 vCPUs (AMD EPYC), summing to 47 s.", "r²SCAN relaxation, 2 runs (16 atoms): 6 s (60 k-points, 2 steps) and 17 s (48 k-points, 13 steps) on 16 vCPUs (AMD EPYC).", "r²SCAN single point, 2 runs (16 atoms): 12 s (224 k-points) and 12 s (250 k-points) on 4 vCPUs (AMD EPYC).", "r²SCAN single point (16 atoms, 288 k-points): 9 s on 16 vCPUs (AMD EPYC).", "r²SCAN single point with band energies, 2 runs (16 atoms): 6 s (54 k-points, bands at 93 k-points) and 7 s (60 k-points, bands at 95 k-points) on 16 vCPUs (AMD EPYC).", "r²SCAN single point with band energies, 5 runs (16 atoms): from 5 s (54 k-points, bands at 6 k-points) to 9 s (60 k-points, bands at 24 k-points) on 4 vCPUs (AMD EPYC), summing to 35 s.", "r²SCAN single point with Berry-phase polarisation, 18 runs (16 atoms): from 9 s (5×5×5 k-mesh) to 14 s (120 k-points) on 4 vCPUs (AMD EPYC), summing to 3.4 min.", "The learned potential PET-OMat, screening of polarisation-switching paths (16 atoms, 5 paths): 27 s on 4 vCPUs (AMD EPYC).", "Together these used 34 vCPU-minutes."]}}